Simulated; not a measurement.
{"formula": "Hg3HfSe2Cl6", "space_group": "P-3m1", "property": "band gap", "method": {"name": "HSE06, without phonons or spin–orbit coupling, but for the values that name the coupling", "program": "dft", "known_error": "In our tests on crystals other than halides to which it gave 4 to 6 eV, HSE06 missed 14 measured band gaps by 0.4 eV on average, nearly always too narrow, and 28 edges of absorption by as much, either way."}, "notes": ["The change that spin–orbit coupling makes to the gap is from HSE06 made self-consistent with it."], "structure": {"cell": {"a": 7.589, "c": 6.83}, "sites": [["Hg", "3e", 0.5, 0, 0], ["Hf", "1b", 0, 0, 0.5], ["Se", "2d", "1/3", "2/3", 0.183], ["Cl", "6i", 0.154, 0.846, 0.7023]], "relaxed_in": "r²SCAN+rVV10", "starting_structure": "a calculated one from the Alexandria database"}, "values": {"band_gap_eV": 4.11, "gap_type": "indirect", "valence_top_at": "H", "conduction_bottom_at": "L", "least_direct_gap_eV": 4.22, "least_direct_gap_at": "Γ", "band_gap_with_spin_orbit_eV": 4.09, "least_direct_gap_with_spin_orbit_eV": 4.21}, "ground_state": {"method": "r²SCAN+rVV10", "program": "dft", "energy_above_hull_meV_per_atom": 11, "band_gap_eV": 3.33, "band_gap_with_spin_orbit_eV": 3.3, "magnetic_order": "none"}, "notes_on_the_results": {"notes": ["At their nearest, the two edges' k-points lie 0.28 Å⁻¹ apart.", "The remaining notes are on the crystal's structure and ground state.", "The crystal lies 11 meV per atom above another structure of this formula, a measured one (COD 1534926) in space group P2_1/c."]}, "run_times": {"this_property": ["HSE06 single point with band energies, 2 runs (12 atoms, 18 k-points): 21 s (bands at 1 k-point) and 37 s (bands at 3 k-points) on 16 vCPUs (Intel Xeon).", "HSE06+SOC single point with band energies (12 atoms, 18 k-points, bands at 1 k-point): 81 s on 32 vCPUs (Intel Xeon).", "Together these used 59 vCPU-minutes."]}}